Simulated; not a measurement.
{"formula": "Sc5Ir4Pd", "space_group": "P4/mmm", "property": "optical response and colour of a metal", "method": {"name": "r²SCAN", "program": "dft", "known_error": "In our tests on 21 metals, its reflectance near 633 nm missed the measured one by 4 percentage points in the median, but by 19 to 28 in copper, TiN and AuAl₂, and in an earlier test by 38 in VN."}, "notes": ["The spectrum is that of independent particles, without local fields or spin–orbit coupling. The free electrons' damping isn't calculated, but taken as 0.1 eV. The transitions between bands are smeared by 0.1 eV, and their lifetimes, which would smooth peaks and dips, are left out.", "A reflectance is a flat surface's at normal incidence, and the colour is that of its mirror reflection in daylight. They and ε are means over polarisations. The film is free-standing and has that mean ε, and the sunlight is AM1.5G. The sphere is far smaller than the wavelength, and a value for a range is a mean over photon energy. The dip is the lowest clear local minimum from 390 to 750 nm, and its place is only rough.", "The lowest plasmon is taken as the first energy at which ε₁ rises through zero with an ε₂ under 2, or under 5 if that zero is sharp. The strongest peak of energy loss can lie far higher. Over 8 eV ε₁ often grazes zero, so the plasmon can be many eV wide, and another zero could have counted. Its energy hasn't been tested against measurement."], "structure": {"cell": {"a": 3.162, "c": 16.843}, "sites": [["Sc", "1a", 0, 0, 0], ["Sc", "2g", 0, 0, 0.196], ["Sc", "2g", 0, 0, 0.3931], ["Ir", "2h", 0.5, 0.5, 0.0983], ["Ir", "2h", 0.5, 0.5, 0.2966], ["Pd", "1d", 0.5, 0.5, 0.5]], "relaxed_in": "r²SCAN", "starting_structure": "a calculated one from the Alexandria database"}, "values": {"unscreened_plasma_energy_of_free_electrons_eV": 4.23, "least_unscreened_plasma_energy_over_polarisations_eV": 3.02, "polarisation_of_plasmon_and_onset": "along c", "lowest_plasmon_eV": 11.52, "interband_onset_eV": null, "reflectance_percent": {"450 nm": 34, "550 nm": 51, "633 nm": 64, "650 nm": 66}, "permittivity_at_633_nm": {"ε1": -8.0, "ε2": 12}, "dip_in_reflectance": {"wavelength_nm": 410, "reflectance_percent": 30}, "interband_ε2": {"0.5 eV": 74, "0.75 eV": 71, "1 eV": 49, "1.25 eV": 41, "1.5 eV": 23, "2 eV": 11, "3 eV": 7.2, "5 eV": 18}, "plasmonic_quality_−ε1/ε2_at_633_nm": 0.69, "colour_CIELAB": {"L*": 77, "a*": 5, "b*": 21, "C*": 21}, "sunlight_absorbed_by_an_opaque_piece_percent": 38, "daylight_through_a_10_nm_film_percent": 41, "width_of_hyperbolic_range_eV": 0.0, "absorption_of_a_small_sphere_in_water_um2_per_um3": {"400 to 700 nm": 23, "700 to 1350 nm": 3.7}, "mean_interband_ε2_from_800_to_2500_nm": 51}, "ground_state": {"method": "r²SCAN", "program": "dft", "energy_above_hull_meV_per_atom": 4, "magnetic_order": "none"}, "notes_on_the_results": {"notes": ["The free electrons' plasma energy is 4.23 eV (3.0 across c and 5.9 along c). The plasmon is given for light polarised along c, where the crystal conducts best. That polarisation's ε₁ first rises through zero at 2.59 eV, but with an ε₂ of 4.6 that is too damped to count as a plasmon. With such a loss a zero counts only if its width is under a fifth of its energy, and this one's width is 0.90 eV. The lowest zero that is sharp, or has little loss, is the plasmon at 11.52 eV.", "Up to 8 eV, the mean ε₂ of the transitions between bands has a local peak of 19 at 4.7 eV. For light polarised along c, the ε₂ of the transitions between bands is already over 1 at 0.3 eV, the lowest energy that is looked at, so no onset is given. A clear window, in which it stays under 1 just above the plasmon, is looked for only where the plasmon lies under 5 eV.", "At 633 nm, by axis, ε is −6.8 + 14i across c and −10 + 7.1i along c. Depending on the polarisation, it reflects 60% across c and 73% along c, a contrast of 13 points.", "Between 0.5 and 5 eV, a small sphere of it in water absorbs with its most prominent peak at 2.36 eV, where its cross-section for each volume is 33 μm² per μm³ and ε is −2.9 + 4.7i for the polarisation that absorbs most. The sphere's plasmon needs ε₁ near −3.5 and a small ε₂.", "From 0.87 eV to 1.09 eV, ε₁ is negative for one polarisation and positive for another, and that is the widest of several such stretches. But to count as hyperbolic it has to be larger in size than ε₂ in both, and no such range is 0.05 eV wide. Within that stretch it comes nearest at 1.00 eV, where ε is 5.7 + 54i across c and −54 + 45i along c."]}, "run_times": {"this_property": ["r²SCAN single point with independent-particle optics (10 atoms, 392 k-points, 173 bands, k·p interpolation between the k-points): 2.2 min on 4 vCPUs (AMD EPYC)."]}}